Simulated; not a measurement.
{"formula": "Cu2HgSnS4", "space_group": "I-42m", "property": "surface energy and work function", "of": {"face": "(1 1 0)", "terminations": ["HgSnS2, with S at 1.90 Å beneath it as cut", "Cu2S2, with HgSnS2 at 1.98 Å beneath it as cut"]}, "method": {"name": "r²SCAN on a slab", "program": "dft", "known_error": "In our r²SCAN tests, work functions were 0.2 eV too low on average and up to 0.7 (37 faces of 16 crystals), and five elements' mean surface energies within 21% of measurement; compounds' are untested."}, "notes": ["The surface stress is rough: in our test on one face of a metal, it went from 0.8 to 1.9 N/m with the mesh and the thickness.", "The cut breaks 4.6 Cu–S (2.31 Å), 2.3 Hg–S (2.57 Å) and 2.3 Sn–S (2.44 Å) bonds per nm², for the two new faces together.", "The slab's two sides differ, so its energy and stress are their means, and any pair of numbers is in the order of the terminations.", "The slab is bare and stoichiometric. A learned potential (PET-OMat) chose its cut and starting positions, from which r²SCAN relaxed it, with its middle held. A reconstruction may have been missed, and no other thickness was tried.", "The values leave out spin–orbit coupling.", "The remaining notes are on the crystal's structure and ground state.", "r²SCAN puts Cu's and Ag's filled d levels too high, so such a compound's gap is typically 0.6 to 1.1 eV too narrow, and can close."], "structure": {"cell": {"a": 5.587, "c": 10.931}, "sites": [["Cu", "4d", 0, 0.5, 0.25], ["Hg", "2a", 0, 0, 0], ["Sn", "2b", 0, 0, 0.5], ["S", "8i", 0.2399, 0.2399, 0.3588]], "relaxed_in": "r²SCAN", "starting_structure": "a calculated one from the Materials Project", "slab": {"atoms": 24, "thickness_A": 11.9, "surface_cell": {"a": 6.74, "b": 6.74, "gamma": 108.3}}}, "values": {"mean_surface_energy_J_per_m2": 0.45, "work_function_eV": [5.21, 5.62], "mean_tensile_surface_stress_averaged_over_directions_N_per_m": 0.5, "outer_atoms_move_out_from_slab_middle_A": [{"S": -0.07, "Sn": 0.33, "Hg": -0.13}, {"S": {"least": 0.03, "greatest": 0.19}, "Cu": -0.49}]}, "ground_state": {"method": "r²SCAN", "program": "dft", "energy_above_hull_meV_per_atom": 6, "magnetic_order": "none"}, "run_times": {"this_property": ["The learned potential PET-OMat, first guess at the structure, which DFT may not use (8 atoms): 14 s on 4 vCPUs (AMD EPYC).", "The learned potential PET-OMat, screening and relaxations of candidate slabs, 3 runs (at most 112 atoms): from 36 s (1 face) to 3.8 min (13 faces) on 16 vCPUs, summing to 5.3 min.", "r²SCAN relaxation in a fixed cell, 5 runs (cell with vacuum): from 78 s (24 atoms, 36 k-points, 4 steps) to 11 min (48 atoms, 24 k-points, 6 steps) on 16 vCPUs (AMD EPYC), summing to 23 min.", "r²SCAN single point, 7 runs: from 48 s (24 atoms, 100 k-points, cell with vacuum) to 8.4 min (48 atoms, 50 k-points, cell with vacuum) on 16 vCPUs (AMD EPYC), summing to 22 min.", "r²SCAN single point, 3 runs (8 atoms): from 2.5 min (1,200 k-points) to 4.8 min (1,260 k-points) on 4 vCPUs (AMD EPYC), summing to 11 min.", "r²SCAN single point with band energies, 3 runs (cell with vacuum): from 68 s (24 atoms, 100 k-points, bands at 28 k-points) to 19 min (48 atoms, 54 k-points, bands at 17 k-points) on 16 vCPUs (AMD EPYC), summing to 25 min.", "Together these used 21 vCPU-hours.", "These runs were for 5 cuts of its faces together."]}}